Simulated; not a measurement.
{"formula": "LiCoN", "space_group": "Pnma", "property": "refractive index and optical absorption", "method": {"name": "r²SCAN by independent particles, moved to HSE06's gap, without excitons, local fields, phonons or spin–orbit coupling", "program": "dft", "known_error": "We have no test on magnets, and in our tests on 54 other crystals with direct gaps over 1.2 eV, it missed the refractive index measured below the gap by 3% on average."}, "notes": ["HSE06 can open a false gap in a magnetic chalcogenide, pnictide or intermetallic compound of V, Cr, Fe, Co or Ni that is really a metal, or make a real gap far too wide: in one of our tests three times the measured one.", "The onsets share the error of HSE06's gap. In our tests on 44 magnetic insulators of 3d metals, HSE06 missed the measured gap, mostly an edge of absorption, by 0.7 eV on average, and was usually too wide.", "The remaining notes are on the crystal's structure and ground state.", "r²SCAN can choose the wrong magnetic order, or give one to a crystal that really has none.", "r²SCAN puts the magnetic metals Cr, Fe and Co too low in energy beside many of their compounds, so this crystal's energy above the hull may be too high."], "caution": "Some of these results are doubtful; see the notes after them.", "values": {"refractive_index_at_long_wavelengths": 4.42, "electronic_permittivity": 19.5, "refractive_index_at_589_nm": 3.6, "refractive_index_at_589_nm_by_polarisation": {"along a": 2.72, "along b": 3.92, "along c": 4.23}, "birefringence_at_long_wavelengths": 2.381, "birefringence_at_589_nm": 1.494, "abbe_number": null, "onset_of_direct_absorption_at_1_per_μm_eV": 1.23, "onset_above_band_gap_eV": 0.12, "onset_of_direct_absorption_at_10_per_μm_eV": 1.27, "direct_absorption_at_589_nm_per_μm": 72, "efficiency_of_an_ideal_solar_cell_0.5_μm_thick_by_direct_absorption_percent": 28.9}, "structure": {"cell": {"a": 9.968, "b": 2.849, "c": 4.255}, "sites": [["Li", "4c", 0.0515, 0.25, 0.202], ["Co", "4c", 0.2181, 0.25, 0.7335], ["N", "4c", 0.358, 0.25, 0.439]], "relaxed_in": "r²SCAN", "starting_structure": "a calculated one from the Materials Project"}, "ground_state": {"method": "r²SCAN", "program": "dft", "energy_above_hull_meV_per_atom": 14, "magnetic_order": "antiferromagnetic"}, "notes_on_the_results": {"notes": ["Every transition is moved up by 0.89 eV, which makes the least direct gap 1.23 eV, as in HSE06. The band gap in HSE06 is 1.11 eV, and without phonons nothing is absorbed between the two.", "The transition across r²SCAN's least direct gap is weak: its Kane energy 2|p|²/m is 0.11 eV, as a mean over polarisations (0.07 along a, 0.27 along b and 0.00 along c). No transition at that point up to 3.0 eV higher has a mean Kane energy of 1 eV. But absorption is strong just above that gap, so the transition across the least direct gap doesn't describe the edge.", "The polarisations' onsets lie close together: their spread, from where one reaches 1 per μm to where all do, is 0.06 eV.", "Up to 8 eV, the mean ε₂, smoothed by 0.1 eV, has peaks of 35 at 1.7 eV and 5.3 at 6.3 eV.", "Light of 589 nm lies above the direct gap, so the index there is the real part of a complex one, which we haven't tested and which can change fast with the wavelength. The mean index doesn't rise from 656 nm to 486, where it is 4.59 and 2.91, so it has no Abbe number.", "Sunlight (AM1.5G) offers 44.0 mA/cm² above the band gap of 1.11 eV, of which a film 500 nm thick on a mirror, with no reflection at its front, absorbs 38.5 by direct transitions. With only the radiative loss of a perfect absorber with that gap, a film's efficiency would be 28.9%. That is as uncertain as the absorption near the edge.", "The shift exceeds the gap that it corrects, so the strength of the absorption near the edge is uncertain. Where that absorption is strong, the index is uncertain too, even at long wavelengths. In a magnet one shift for all transitions is crude, and those within an ion's own shell, which colour many such crystals, are missing. Its magnetic order, with its orbitals, has less symmetry than the given structure, and so adds to any difference between polarisations. Domains, or warmth, would average that part out.", "The order of its spins splits polarisations that the given structure makes alike, so the spread of the onsets is unsure, and the birefringence may owe something to that order.", "The remaining notes are on the crystal's structure and ground state.", "In its magnetic order, a distortion strains the crystal by up to 0.5% and shifts atoms by up to 0.02 Å, which is averaged out in the structure that is given.", "Calculated moments can open a gap as narrow as this crystal's in one that is really a metal, as r²SCAN's do in TaSe₂, though a real gap may also be wider."]}, "run_times": {"this_property": ["HSE06 single point with band energies (24 atoms, 32 k-points, bands at 8 k-points, spin-polarised): 76 s on 16 vCPUs (AMD EPYC).", "r²SCAN single point with independent-particle optics (24 atoms, 160 k-points, 40-point k-mesh for the optics, 199 bands, k·p interpolation between the k-points, spin-polarised): 87 s on 16 vCPUs (Intel Xeon).", "r²SCAN single point with independent-particle optics (24 atoms, 160 k-points, 1 k-point for the optics, 68 empty bands, spin-polarised): 98 s on 16 vCPUs (Intel Xeon).", "Together these used 70 vCPU-minutes."]}}